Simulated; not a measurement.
{"formula": "Sr2MgSnO5", "space_group": "Cmc2_1", "property": "band gap under pressure", "method": {"name": "r²SCAN, from cells of slightly less and more volume with the shape and atoms relaxed, at 0 K", "program": "dft", "known_error": "In our tests of r²SCAN on nine mostly stiff crystals without moments, the gap's dE/d ln V was on average 1.0 eV from the measured one and its dE/dP 7 meV per GPa, though a soft crystal's error per GPa can be many times that."}, "notes": ["The slopes leave out spin–orbit coupling, which can change them.", "The remaining notes are on the crystal's structure and ground state.", "The gap in r²SCAN is typically 20 to 30% too narrow, by our tests."], "caution": "Some of these results are doubtful; see the notes after them.", "values": {"gap_slope_with_pressure_meV_per_GPa": 13.4, "gap_slope_with_log_volume_eV": -0.8, "least_direct_gap_slope_with_log_volume_eV": null, "hydrostatic_bulk_modulus_GPa": 59.8}, "structure": {"cell": {"a": 3.326, "b": 13.493, "c": 11.055}, "sites": [["Sr", "4a", 0, 0.0913, 0], ["Sr", "4a", 0, 0.1382, 0.3762], ["Mg", "4a", 0, 0.4681, 0.2242], ["Sn", "4a", 0, 0.2161, 0.6567], ["O", "4a", 0, 0.064, 0.6375], ["O", "4a", 0, 0.2747, 0.0297], ["O", "4a", 0, 0.3069, 0.2744], ["O", "4a", 0, 0.3667, 0.6795], ["O", "4a", 0, 0.4945, 0.8922]], "relaxed_in": "r²SCAN", "starting_structure": "a calculated one from the Alexandria database"}, "ground_state": {"method": "r²SCAN", "program": "dft", "energy_above_hull_meV_per_atom": 108, "band_gap_eV": 2.81, "band_gap_with_spin_orbit_eV": 2.81, "magnetic_order": "none"}, "notes_on_the_results": {"notes": ["With 2% less and more volume (steps of 0.02 in ln V), and the shape and atoms relaxed, the pressure changes by +1.11 and −1.28 GPa, which is a bulk modulus of 59.8 GPa. Each 1% of volume changes a by 0.18%, b by −0.02% and c by 0.84%.", "The r²SCAN gap changes by +19 meV when squeezed and by −13 meV when stretched, so dE/d ln V is −0.80 eV and dE/dP is 13.4 meV per GPa.", "The least direct gap changes by 0 meV when squeezed and by −47 meV when stretched. Those make no single slope. The squeezed side alone gives a dE/d ln V of 0.01 eV and the stretched side −2.33, and neither counts as a result.", "A slope of under 1 eV in the volume is within the method's error, so even its sign is unsure."]}, "run_times": {"this_property": ["r²SCAN relaxation in a fixed cell, 8 runs (18 atoms, 180 k-points): from 28 s (3 steps) to 47 s (6 steps) on 16 vCPUs (AMD EPYC), summing to 4.8 min.", "r²SCAN single point with band energies, 3 runs (18 atoms): from 27 s (48 k-points, bands at 29 k-points) to 28 s (81 k-points, bands at 29 k-points) on 4 vCPUs (AMD EPYC), summing to 82 s.", "Together these used 81 vCPU-minutes."]}}